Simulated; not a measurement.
{"formula": "PtGe2Te2Se2", "space_group": "C2/m", "property": "Seebeck coefficient against doping and temperature", "of": {"carriers": "electrons"}, "method": {"name": "Boltzmann equation at a constant relaxation time, on HSE06's bands with spin–orbit coupling, as our own script fitted them to its levels and r²SCAN's", "program": "The DFT code and BoltzTraP2 26.3.1", "known_error": "In our tests on five undoped semimetals at 300 K, it had the wrong sign in two, and missed the measured coefficients by 8 to 79 μV/K, while it gave another, Fe₂VAl, a false gap of about 1 eV. In later tests with the DFT code on ScAs and WSi₂, whose bands overlap by over 1 eV, it had the right signs, and missed their small coefficients by up to 7 μV/K. In our tests on 16 doped crystals with gaps under 1 eV in r²SCAN, it missed 66 measured coefficients by 20 μV/K in the median, and nine in ten by under 70."}, "notes": ["BoltzTraP2 interpolated the bands from 536 k-points that symmetry leaves distinct, and misses further points near the edges by about 1 meV.", "The undoped values hang on the gap, and the coefficient above all on the assumption that electrons and holes have the same relaxation time. At 300 K they hold only for a perfect crystal, since a real one's defects can outnumber so few carriers.", "Each mass is that of one parabolic band with as many electrons and the same conductivity or Seebeck coefficient. Those are of the electrons alone, and count the undoped crystal's own among them.", "The values without an axis are for grains of all orientations side by side. In so low a symmetry the axes are the conductivity's principal ones, which are found anew at each doping and temperature.", "While one sign of carrier conducts, the coefficient depends on how the relaxation time changes with energy, and not on its length. The second set of values has scattering in proportion to the density of states, which in doped crystals missed measurements by more, nearly always falling short, and sometimes had the wrong sign.", "Doping only moves the Fermi level in the static crystal's bands, which is crude at 10²¹ per cm³. Phonon drag and polarons are left out, and whether the crystal can be so doped or so heated isn't calculated.", "The remaining notes are on the crystal's structure and ground state.", "Without spin–orbit coupling, a narrow gap in r²SCAN+rVV10 of a compound of Sb, Te, Hg or Tl can be too wide as well as too narrow."], "caution": "Some of these results are doubtful; see the notes after them.", "structure": {"cell": {"a": 11.452, "b": 3.821, "c": 9.067, "beta": 116.64}, "sites": [["Pt", "2a", 0, 0, 0], ["Ge", "4i", 0.2392, 0, 0.1893], ["Te", "4i", 0.4727, 0, 0.187], ["Se", "4i", 0.1878, 0, 0.6204]], "relaxed_in": "r²SCAN+rVV10", "starting_structure": "a calculated one from the Alexandria database"}, "values": {"net_doping_per_cm3": [1e+18, 1e+19, 1e+20, 1e+21], "seebeck_coefficient_microvolt_per_K": {"300 K": [-258, -137, -99, -46], "600 K": [-319, -292, -177, -83], "900 K": [-77, -254, -239, -111]}, "seebeck_coefficient_with_scattering_by_density_of_states_microvolt_per_K": {"300 K": [-183, -28, 17, 3], "600 K": [-276, -122, 2, -1], "900 K": [-192, -177, -51, -2]}, "seebeck_coefficient_by_axis_microvolt_per_K": {"best conducting": {"300 K": [-257, -135, -97, -39], "600 K": [-346, -287, -171, -72], "900 K": [-134, -275, -229, -99]}, "second": {"300 K": [-256, -129, -93, -53], "600 K": [-322, -283, -176, -95], "900 K": [-74, -254, -245, -124]}, "third": {"300 K": [-265, -155, -108, -47], "600 K": [-265, -315, -190, -84], "900 K": [-4, -220, -250, -112]}}, "conductivity_over_relaxation_time_1e18_per_ohm_m_s": {"300 K": [0.19, 1.5, 9.0, 55], "600 K": [0.17, 1.1, 8.0, 51], "900 K": [0.82, 1.1, 6.7, 46]}, "conductivity_over_relaxation_time_by_axis_1e18_per_ohm_m_s": {"best conducting": {"300 K": [0.27, 2.1, 12, 67], "600 K": [0.22, 1.5, 11, 62], "900 K": [0.97, 1.4, 8.7, 54]}, "second": {"300 K": [0.19, 1.5, 7.8, 51], "600 K": [0.16, 1.0, 7.1, 49], "900 K": [0.76, 1.0, 6.1, 45]}, "third": {"300 K": [0.11, 0.93, 7.0, 46], "600 K": [0.12, 0.75, 6.2, 43], "900 K": [0.73, 0.92, 5.3, 39]}}, "undoped_seebeck_coefficient_microvolt_per_K": {"300 K": -298, "600 K": -105, "900 K": -47}, "undoped_seebeck_coefficient_with_scattering_by_density_of_states_microvolt_per_K": {"300 K": -647, "600 K": -313, "900 K": -190}, "undoped_seebeck_coefficient_by_axis_microvolt_per_K": {"best conducting": {"300 K": -390, "600 K": -180, "900 K": -107}, "second": {"300 K": -392, "600 K": -127, "900 K": -43}, "third": {"300 K": -18, "600 K": 30, "900 K": 28}}, "undoped_conductivity_over_relaxation_time_1e18_per_ohm_m_s": {"300 K": 0.00085, "600 K": 0.11, "900 K": 0.81}, "undoped_conductivity_over_relaxation_time_by_axis_1e18_per_ohm_m_s": {"best conducting": {"300 K": 0.0011, "600 K": 0.14, "900 K": 0.95}, "second": {"300 K": 0.0008, "600 K": 0.1, "900 K": 0.75}, "third": {"300 K": 0.00063, "600 K": 0.095, "900 K": 0.73}}, "undoped_carriers_of_each_sign_per_cm3": {"300 K": 3200000000000000.0, "600 K": 6.2e+17, "900 K": 6e+18}, "fermi_level_above_the_conduction_band_bottom_eV": {"300 K": [0.0, 0.09, 0.2, 0.41], "600 K": [-0.1, 0.02, 0.16, 0.39], "900 K": [-0.12, -0.07, 0.1, 0.36]}, "conductivity_mass_in_electron_masses": {"300 K": [0.15, 0.19, 0.31, 0.52], "600 K": [0.24, 0.27, 0.35, 0.55], "900 K": [0.36, 0.37, 0.42, 0.61]}, "seebeck_mass_in_electron_masses": {"300 K": [0.16, 0.25, 0.76, 1.5], "600 K": [0.41, 0.49, 0.85, 1.4], "900 K": [0.78, 0.8, 0.98, 1.4]}, "highest_power_factor_over_relaxation_time_1e10_W_per_m_K2_s": {"300 K": 11, "600 K": 36, "900 K": 59}, "doping_at_that_power_factor_per_cm3": {"300 K": 1e+21, "600 K": 8e+20, "900 K": 7e+20}, "seebeck_coefficient_at_that_power_factor_microvolt_per_K": {"300 K": -46, "600 K": -92, "900 K": -133}, "with_a_coefficient_of_at_least_100_microvolt_per_K": {"highest_power_factor_over_relaxation_time_1e10_W_per_m_K2_s": {"300 K": 8.7, "600 K": 35}, "doping_at_that_power_factor_per_cm3": {"300 K": 9e+19, "600 K": 6e+20}, "seebeck_coefficient_at_that_power_factor_microvolt_per_K": {"300 K": -101, "600 K": -100}}, "gap_of_these_bands_eV": 0.4}, "ground_state": {"method": "r²SCAN+rVV10", "program": "dft", "energy_above_hull_meV_per_atom": 61, "magnetic_order": "none"}, "notes_on_the_results": {"notes": ["The bands are r²SCAN's, corrected by a fit to HSE06's own levels at 56 k-points. Near the edges the fit misses a point that is left out of it by about 10 meV, on average.", "The bands have a gap of 0.40 eV, against a gap of 0.13 eV in r²SCAN with spin–orbit coupling. HSE06 was made self-consistent on a thin k-mesh, which can widen a narrow gap by about 0.05 eV.", "Within 0.3 eV of their bottom, the conduction bands have minima at Γ (one valley) and at the zone-boundary point k = (0.5, 0.5, 0) (2 valleys, 0.15 eV higher). Here k is in the reciprocal axes of the conventional cell. Valleys with a barrier of under 15 meV between them count as one.", "The undoped crystal's own electrons and holes change the coefficient by 10 μV/K or more up to 10¹⁸ per cm³ at 600 K and up to 10¹⁹ at 900 K, and the second set's often at heavier doping and lower temperature too. Those values hang on the gap, and on giving electrons and holes the same relaxation time.", "The highest power factor is sought among the dopings of 10¹⁷ to 10²¹ per cm³ that give the coefficient the carriers' own sign, and leave the Fermi level within 0.5 eV of the gap. At 300 K it is still rising at one of those limits. At 300 and 600 K its coefficient is under 100 μV/K in size, so the carriers' own conduction of heat would leave a poor thermoelectric."]}, "run_times": {"this_property": ["r²SCAN single point, 2 runs (7 atoms): 11 s (60 k-points) and 18 s (240 k-points) on 4 vCPUs (AMD EPYC).", "r²SCAN single point with band energies (7 atoms, 135 k-points, bands at 232 k-points): 12 s on 16 vCPUs (AMD EPYC).", "r²SCAN single point with band energies, 3 runs (7 atoms, 135 k-points): from 12 s (bands at 10 k-points) to 13 s (bands at 25 k-points) on 4 vCPUs (AMD EPYC), summing to 38 s.", "r²SCAN+SOC single point with band energies, 10 runs (7 atoms, 108 k-points): from 9 s (bands at 12 k-points) to 38 s (bands at 112 k-points) on 16 vCPUs, summing to 3.6 min.", "Gaussian-process model of a hybrid's correction to the bands, 4 runs: 1 to 2 s each on 4 vCPUs (Intel Xeon), summing to 6 s.", "HSE06+SOC single point with band energies, 3 runs (7 atoms, 24 k-points, light settings): from 1.8 min (bands at 18 k-points) to 2.2 min (bands at 13 k-points) on 16 vCPUs (Intel Xeon), summing to 6.0 min.", "BoltzTraP2, band interpolation and Boltzmann transport (7 atoms, 5 bands, 536 irreducible k-points): 34 s on 4 vCPUs (Intel Xeon).", "BoltzTraP2, band interpolation and search for valleys (7 atoms, 5 bands, 536 irreducible k-points): 32 s on 4 vCPUs (Intel Xeon).", "Together these used 2.8 vCPU-hours."]}}